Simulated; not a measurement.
{"formula": "LaFe2C2", "space_group": "Fddd", "property": "magnetocrystalline anisotropy and orbital moments", "method": {"name": "r²SCAN with spin–orbit coupling, in the projected form, by second variation, summed by tetrahedra, without the spins' canting", "program": "dft", "known_error": "On 20 ferromagnetic metals in our tests, given their measured structures and orders, it had the measured easy direction for 16 and the anisotropy constant within a factor of two for 10, but another order can reverse its sign. r²SCAN has no unique form for spins that can tilt. On 60 random magnets with small cells, in the DFT code but with smearing, older PAW data and coarser k-meshes, the spin–orbit part in its multicollinear form, which we trust less, differed from the projected form's by a median of 21%, and had the other sign for 6."}, "notes": ["In the calculated order, spins are opposed in all of the Fe–Fe pairs at 2.49 Å and in none at 2.63 Å. The real crystal's pattern can be another.", "The anisotropy is for 0 K, and includes the dipolar energy. We haven't tested the orbital moments against measurements.", "The remaining notes are on the crystal's structure and ground state.", "r²SCAN puts the magnetic metals Cr, Fe and Co too low in energy beside many of their compounds, so one that has been made can seem unstable, most of all where that element is among its competing phases.", "r²SCAN can give a metal moments that are too large, or that the real one lacks, and can choose the wrong order."], "caution": "Some of these results are doubtful; see the notes after them.", "structure": {"origin_choice": 2, "cell": {"a": 5.968, "b": 8.663, "c": 9.347}, "sites": [["La", "8a", 0.125, 0.125, 0.125], ["Fe", "16g", 0.125, 0.125, 0.4919], ["C", "16f", 0.125, 0.4492, 0.125]], "relaxed_in": "r²SCAN", "starting_structure": "a calculated one from the Alexandria database"}, "values": {"anisotropy_constant_MJ_per_m3": 0.068, "anisotropy_energy_meV_per_magnetic_atom": 0.013, "easy_axis": "b", "hard_axis": "a", "direction_is_clear_of_the_k_point_error": true, "orbital_moments_μB": {"spins along b": {"Fe": 0.02}, "spins along c": {"Fe": 0.029}}}, "ground_state": {"method": "r²SCAN", "program": "dft", "energy_above_hull_meV_per_atom": 152, "magnetic_order": "antiferromagnetic", "kind_of_order_is_decided_in_this_method": false}, "notes_on_the_results": {"notes": ["Spin–orbit coupling is added to the collinear state by second variation. In r²SCAN the spin moments within atomic spheres are Fe ±1.09 μB.", "The easiest direction is b. Spins along c cost 0.0128 meV per magnetic atom more, and along a, the hardest, 0.0200. The barrier between the first two is K = 0.068 MJ/m³, to within about 0.018 from the k-points and how they are summed.", "In meV per magnetic atom, the energy along c less that along b is made of +0.0019 from spin–orbit coupling in second variation with smearing, −0.0019 from removing the smearing and +0.0128 from the dipolar fields between the atoms (without a sample's shape). Half the change in each element's spin–orbit energy is La −0.0092, Fe +0.0107, C −0.0010. That splits what two elements cause together equally between them, and would add up to the first part if second order were exact. The shares leave out what removing the smearing adds, so they are at best a rough guide to which element causes the anisotropy.", "Orbital moments are means over a site's atoms, projected on orthogonalised (Löwdin) atomic orbitals, in second variation, and positive where parallel to the atom's spin.", "The elements' parts nearly cancel, so second variation may be far off a self-consistent result.", "The dipolar part is summed over the spin density of the run without spin–orbit coupling. It leaves out each atom's field on itself, taking an atom to be all the points that lie nearest to it. With touching spheres as the atoms, it would be +0.0120 meV per magnetic atom, in place of +0.0128.", "In its projected form, r²SCAN sees the spin density only along the direction that is being tested, so a tilt of the spins away from that direction has no exchange field. Symmetry lets the spins cant when they lie along some of these directions. The projected form leaves out the energy of that canting, which can exceed the whole anisotropy, and reverse its sign.", "The finest k-mesh has 2,744 points. The directions' energies are summed on it by tetrahedra, which have no smearing but converge more slowly with the k-mesh. The density, the spin and orbital moments and the elements' shares have a Gaussian smearing of 0.1 eV. The PAW data and the cutoff, of 561 eV, are the defaults of the DFT code.", "The remaining notes are on the crystal's structure and ground state.", "Another structure of this formula, one from Alexandria in space group I4/mmm, lies 29 meV per atom below the crystal.", "The magnetic order is undecided, since the lowest states are too close to rank with confidence."]}, "run_times": {"this_property": ["r²SCAN single point (10 atoms, 7×7×7 k-mesh, spin-polarised): 56 s on 4 vCPUs (Intel Xeon).", "NumPy and SciPy, dipolar sum over the spin density: 6 s on 4 vCPUs (Intel Xeon).", "r²SCAN single point with force-theorem magnetic anisotropy, continued from the converged state (10 atoms, 7×7×7 k-mesh, 14×14×14 k-mesh for the non-self-consistent bands, spin-polarised): 8.2 min on 4 vCPUs (Intel Xeon).", "Together these used 37 vCPU-minutes."]}}